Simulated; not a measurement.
{"reaction": "[Ni(OH)(H₂O)₅]²⁺ + e⁻ ⇌ [Ni(OH)(H₂O)₅]⁺", "what": "Reduction of Ni(III) with only water's ligands, at a net charge of +2, to Ni(II), with no proton", "about": "An equilibrium in water at 25 °C and infinite dilution, of the sort that decides what wet etches, cleans and polishes dissolve and keep in solution. A complex here has one central atom, and is given in its lowest form found, with whatever number of bound waters that has. Ions and ligands are crossed to fill series, so many of these species would really precipitate, polymerise or react further, or form too slowly to be seen, and none of that is considered.", "series": ["Reduction of M(III) with only water's ligands, at a net charge of +2, to M(II), with no proton", "Reduction of Ni(III) with only water's ligands, at a net charge of q, to Ni(II), with no proton"], "method": {"solvent": "There are two models of the water, both inside a continuum. The fuller one gives each solute 12 explicit outer waters, beyond any that are bound to its centre. The other has no outer waters. The continuum has no hydrogen bonds, and hydrates small or highly charged ions too weakly, so without outer waters a reaction that neutralises charge is often too favourable by many powers of ten.", "structures": "The learned potential OrbMol-v2, with a cheap continuum and corrections from DFT, searched the number of bound waters, the donors, the protons' places, the shape and the conformation. The lowest forms were then relaxed in B3LYP-D4 by PySCF, in C-PCM water with SMD's radii, with def2-SVP on H to F, def2-TZVP on heavier atoms (less the main groups' f functions), and diffuse functions on N, chalcogens and halogens. They were ranked by their free energy in ωB97M-V, the main method, less 8 kJ/mol for each bound water, which is our estimate of its gain from outer waters. The lowest was given outer waters, as were any close second and any likely form with one or two more bound waters, which may last only among outer ones. The lowest of those was then taken, by that method and the potential's vibrations, or by DFT's own where those were in doubt. It's used in every method. The model with no outer waters uses the form from which that cluster was begun, which needn't be its own lowest. Except under its clusters, a species is described below as it is with no outer waters.", "outer_waters": "The learned potential searched about 250 arrangements of the outer waters on that form, and B3LYP-D4 relaxed the whole of the likeliest cluster in which the solute keeps its protons and ligands. Its vibrations are from one-sided differences of DFT's forces, less the potential's estimate of their anharmonic error. A solute X has the chemical potential of X(H₂O)₁₂, less that of (H₂O)₁₂ at a twelfth of the liquid's concentration. One minimum so stands for the liquid's many arrangements. Bound waters may come off as it relaxes, which leaves more than 12 outer ones, and those further ones are subtracted at water's own chemical potential. The solute's conformation isn't searched again among the waters, so it may keep an inner hydrogen bond that they would really open. A free ligand, or an ion with only water's ligands, usually has the mean of two or three independent searches. Any CCSD(T) value with outer waters is ωB97M-V's, plus what CCSD(T) changes in the reaction without them, in which each proton is for this counted as H₃O⁺ less H₂O. There is none if a species has another form among the waters.", "free_energies": "All methods share the terms for nuclear motion: a rigid rotor with B3LYP-D4's unscaled harmonic vibrations, from differences of its forces, with Grimme's free-rotor entropy for modes under about 100 cm⁻¹. Small imaginary wavenumbers, which waters' nearly free turns often give, count as real. The terms include the spin's multiplicity and the symmetry number, which for a complex and its clusters is that of its donors on the nearest ideal polyhedron, halved if it's chiral and its ligand isn't. A linear complex has the whole molecule's, if that is larger. Other forms, conformers and orbital degeneracy aren't counted. Solutes are at 1 mol/L, and water is the pure liquid.", "energies": "Final energies are single points by PySCF, in the def2-TZVPD basis with density fitting, in SMD's continuum of water at 25 °C, with SMD18's radii for Br and I and at least 2 Å for each metal. Elements past Kr have def2's scalar-relativistic core potentials, and there is no other relativity, no spin–orbit coupling and no counterpoise correction. The second continuum is C-PCM, with 1.2 times the van der Waals radii (1.32 Å for H, and at least 2.4 Å for metals) and no surface tensions. The values in a vacuum are on the same structures. There most ions with two or more negative charges don't bind their last electrons, which only the basis holds in. Open shells are unrestricted. Several fillings of the centre's open shell were tried where its levels lie close. ", "water": "With outer waters, a water molecule's chemical potential is the step from (H₂O)₁₂ to (H₂O)₁₃, by the means of about 16 searches of each. Without them, it's that of one molecule in the continuum, at 55.34 mol/L.", "protons": "With outer waters, the proton's chemical potential is calculated, as the step from (H₂O)₁₂ to H⁺(H₂O)₁₂. Without them it isn't calculated: its hydration free energy is −1112.5 kJ/mol, which Tissandier and colleagues derived from measurements (as given by Kelly, Cramer and Truhlar, J. Phys. Chem. B 111, 408).", "electrons": "The electron is at the standard hydrogen electrode, with H₂ gas at 1 bar calculated in the same method.", "properties": "Charges, spins and Wiberg's bond orders are of ωB97M-V's orbitals in SMD, in intrinsic atomic orbitals that are built on the free atoms' Hartree–Fock orbitals. The frontier levels are that calculation's too, where the lowest empty one is often a diffuse state, and the dipole is about the centre of mass.", "tests": "Of 464 species that were searched again with twice the starts, 13 came out over 14 kJ/mol lower with outer waters, which is 2.5 powers of ten in a constant, and 13 as much higher. The largest fall was 25 kJ/mol. Of 925 searches of outer waters on ions that had several, 1 ended over 25 kJ/mol above their middle one, or the lower of two. Such a stray is left out, but wouldn't be noticed in a complex with a ligand, which nearly always has only one. In 189 reactions with no outer waters, ωB97M-V/def2-QZVPPD was 2.9 kJ/mol from the main method on average (4.2% of their free energies' mean size). In 189 reactions with no outer waters, ωB97M-V by Psi4 was 0.9 kJ/mol from the main method on average (1.3% of their free energies' mean size).", "runs": "The runs below include those on rival forms, whose warnings needn't apply to the forms that are used."}, "doubts": ["Some of these results are doubtful; see the notes after them."], "results": [{"model": "with 12 outer waters", "equation": "[Ni(OH)(H₂O)₅]²⁺ + e⁻ ⇌ [Ni(OH)(H₂O)₅]⁺", "known_error": "Against 76 potentials that were measured, or follow from measured constants, ωB97M-V's values with 12 outer waters were 0.20 V off on average (34% of their mean size), with a mean error of +0.12. The other methods' average misses were: PBE0-D3(BJ) 0.19, r²SCAN-D4 0.31, CCSD(T) 0.08 (on 12). Between like-charged cases that differ only in the ion or the ligand, the 104 changes were off by 35% of their measured mean size, and 96% of the 83 of 0.2 V or more had the right sign. Within one oxidation state, the 46 changes were off by 14% of their measured mean size, and 100% of the 35 of 0.2 V or more had the right sign. The check of ωB97M-V, whose marks were 0.3 V, 50% and 85%, was passed. For the 13 with this case's charges, the mean error was +0.08, with a standard deviation of 0.17. For the 47 with only water's ligands, the mean error was +0.14, with a standard deviation of 0.27. Too few have this ion to give an error for those.", "scatter": "Independent searches of one solute's outer waters scatter by about 6 kJ/mol, which here is a standard deviation of about 0.05 in the value.", "standard potential against the hydrogen electrode, in V": {"ωB97M-V": 2.23, "PBE0-D3(BJ)": 2.25, "r²SCAN-D4": 1.93}, "agreement": "The 3 methods agree in sign, and span 0.32, or 14% of ωB97M-V's value. They share the structures and the model of the water, whose errors aren't in that spread."}, {"model": "with no outer waters", "equation": "[Ni(OH)(H₂O)₅]²⁺ + e⁻ ⇌ [Ni(OH)(H₂O)₅]⁺", "known_error": "Against 76 potentials that were measured, or follow from measured constants, ωB97M-V's values with no outer waters were 0.47 V off on average (83% of their mean size), with a mean error of +0.43. The other methods' average misses were: PBE0-D3(BJ) 0.36, r²SCAN-D4 0.27, LC-ωPBE-D3(BJ) 0.44, CCSD(T) 0.29 (on 12). Between like-charged cases that differ only in the ion or the ligand, the 104 changes were off by 29% of their measured mean size, and 99% of the 83 of 0.2 V or more had the right sign. Within one oxidation state, the 46 changes were off by 18% of their measured mean size, and 100% of the 35 of 0.2 V or more had the right sign. The check of ωB97M-V, whose marks were 0.3 V, 50% and 85%, was missed. For the 13 with this case's charges, the mean error was +0.54, with a standard deviation of 0.17. For the 47 with only water's ligands, the mean error was +0.43, with a standard deviation of 0.37. Too few have this ion to give an error for those.", "standard potential against the hydrogen electrode, in V": {"ωB97M-V": 2.35, "PBE0-D3(BJ)": 2.09, "r²SCAN-D4": 1.77, "LC-ωPBE-D3(BJ)": 2.16}, "agreement": "The 4 methods agree in sign, and span 0.58, or 25% of ωB97M-V's value. They share the structures and the model of the water, whose errors aren't in that spread.", "in_another_continuum": {"ωB97M-V in C-PCM": 2.49}}], "free_energy's_parts_kJ_per_mol, with H₂ as the reductant": {"ωB97M-V energy in a vacuum": 318.0, "ωB97M-V SMD solvation": 591.5, "the protons' cited hydration": -1112.5, "B3LYP-D4 nuclear motion, with spin and symmetry": -23.7, "total with no outer waters": -226.7, "ωB97M-V change to the model with outer waters": 11.3, "total with 12 outer waters": -215.4}, "species": [{"species": "[Ni(OH)(H₂O)₅]²⁺", "spin": "quartet", "spins_tried": ["doublet", "quartet"], "ωB97M-V_⟨S²⟩": 3.759, "coordination_number": 6, "shape": "octahedral", "opposite_each_other": ["H₂O and H₂O", "H₂O and H₂O", "H₂O and OH"], "bonds_to_the_centre": [{"donor": "OH", "B3LYP-D4_lengths_Å": [1.91], "ωB97M-V_bond_orders": [0.4]}, {"donor": "H₂O", "B3LYP-D4_lengths_Å": [2.068, 2.071, 2.072, 2.08, 2.08], "ωB97M-V_bond_orders": [0.17, 0.18, 0.17, 0.17, 0.17]}], "ωB97M-V_charges_e": {"Ni": 1.46, "H₂O, on average": 0.1, "OH": 0.02}, "ωB97M-V_spin_on_the_centre": 1.83, "most_positive_proton": {"on": "O", "ωB97M-V_charge_e": 0.452, "B3LYP-D4_bond_length_Å": 0.983}, "ωB97M-V_levels_eV": {"highest filled": -11.489, "lowest empty": -3.04}, "ωB97M-V_dipole_D": 6.01, "ωB97M-V_SMD_solvation_energy_kJ_per_mol": -945.9, "B3LYP-D4_zero_point_energy_kJ_per_mol": 357.5, "symmetry_number": 4, "searched": {"relaxations by the learned potential": 792, "constitutions ranked by DFT": 18, "forms that DFT began to relax": 23}, "other_forms": [{"form": "[Ni(OH)(H₂O)₅]²⁺", "spin": "doublet", "shape": "octahedral", "donors": {"OH": 1, "H₂O": 5}, "free_energy_above_it_with_no_outer_waters_kJ_per_mol": {"ωB97M-V": 18.7, "PBE0-D3(BJ)": 18.1, "r²SCAN-D4": -8.1, "LC-ωPBE-D3(BJ)": 15.0}}], "B3LYP-D4_harmonic_wavenumbers_cm⁻¹": "47 55 111 113 122 127 145 149 161 166 169 174 180 189 206 285 295 342 359 374 394 454 478 483 496 500 618 624 636 644 663 709 1575 1578 1582 1583 1584 3639 3737 3738 3738 3740 3743 3810 3812 3813 3814 3815", "B3LYP-D4_atoms_Å": "Ni 0.000 0.000 0.000; O -1.767 -0.258 -1.049; O -1.109 0.532 1.662; O 0.018 1.987 -0.614; O 1.068 -0.521 -1.495; O -0.019 -1.985 0.620; O 1.677 0.307 1.177; H 0.533 -2.142 1.405; H -2.526 -0.462 -0.476; H -1.777 1.221 1.509; H 1.203 0.203 -2.146; H 2.452 0.653 0.703; H -0.841 2.290 -0.951; H -0.898 -2.329 0.850; H -1.577 -0.201 2.095; H -1.744 -0.968 -1.713; H 0.265 2.623 0.079; H 1.514 0.933 1.903", "forms_compared_with_outer_waters": {"about": "Each is from its own search, and as DFT left it. Their free energies are by ωB97M-V and the learned potential's vibrations, and are unsure by about 10 kJ/mol. ", "forms": [{"form": "[Ni(OH)(H₂O)₅]²⁺", "spin": "quartet", "shape": "octahedral", "donors": {"H₂O": 5, "OH": 1}, "free_energy_kJ_per_mol": 0}, {"form": "[Ni(OH)(H₂O)₅]²⁺", "spin": "doublet", "shape": "octahedral", "donors": {"OH": 1, "H₂O": 5}, "free_energy_kJ_per_mol": 12}]}, "its_clusters_with_outer_waters": [{"hydrogen_bonds_given_to_the_outer_waters": 11, "hydrogen_bonds_taken_from_them": 4, "ωB97M-V_charge_on_them_e": 0.59, "B3LYP-D4_bonds_to_the_centre_Å": {"OH": [1.931], "H₂O": [2.074, 2.103, 2.103, 2.104, 2.111]}, "ωB97M-V_chemical_potential_less_that_with_no_outer_waters_kJ_per_mol": -29.1}, {"hydrogen_bonds_given_to_the_outer_waters": 11, "hydrogen_bonds_taken_from_them": 3, "ωB97M-V_charge_on_them_e": 0.65, "B3LYP-D4_bonds_to_the_centre_Å": {"OH": [1.919], "H₂O": [2.076, 2.09, 2.093, 2.105, 2.107]}, "ωB97M-V_chemical_potential_less_that_with_no_outer_waters_kJ_per_mol": -28.2}, {"hydrogen_bonds_given_to_the_outer_waters": 11, "hydrogen_bonds_taken_from_them": 2, "ωB97M-V_charge_on_them_e": 0.73, "B3LYP-D4_bonds_to_the_centre_Å": {"OH": [1.927], "H₂O": [2.07, 2.09, 2.097, 2.098, 2.101]}, "ωB97M-V_chemical_potential_less_that_with_no_outer_waters_kJ_per_mol": -42.7}], "the_first_cluster's_B3LYP-D4_atoms_Å": "Ni 0.000 0.000 0.000; O -1.779 -0.307 -1.095; O -1.135 0.775 1.592; O 0.176 1.910 -0.788; O 1.094 -0.704 -1.427; O -0.202 -1.925 0.821; O 1.773 0.305 1.091; H 0.652 -2.198 1.251; H -2.539 -0.696 -0.582; H -1.826 1.440 1.323; H 0.548 -1.261 -2.072; H 2.430 0.857 0.585; H -0.671 2.246 -1.158; H -0.897 -1.933 1.526; H -1.621 0.053 2.060; H -1.603 -0.927 -1.838; H 0.523 2.597 -0.167; H 1.585 0.833 1.902; O -2.303 -1.521 2.447; H -2.649 -1.889 3.274; H -3.027 -1.562 1.771; O -3.880 -1.259 0.301; H -4.418 -1.950 -0.113; H -4.490 -0.481 0.463; O -0.821 -3.989 -0.943; H -0.638 -3.299 -0.263; H -1.711 -4.315 -0.741; O -6.884 1.660 -1.346; H -6.527 1.357 -2.196; H -6.968 2.621 -1.449; O 3.387 2.062 -0.162; H 4.263 2.171 0.237; H 2.846 2.804 0.190; O -5.314 0.922 0.833; H -5.851 1.208 0.059; H -4.576 1.570 0.890; O 2.296 -2.315 1.746; H 2.349 -1.341 1.612; H 2.422 -2.450 2.698; O -2.370 2.277 -1.740; H -2.722 2.541 -2.603; H -2.339 1.292 -1.725; O 0.820 1.994 3.029; H -0.039 1.608 2.736; H 0.822 1.986 3.998; O -3.042 2.532 0.862; H -3.003 3.421 1.244; H -2.880 2.637 -0.107; O 1.382 3.643 0.926; H 1.169 4.586 0.993; H 1.196 3.247 1.810; O -0.650 -2.103 -2.837; H -0.757 -2.931 -2.295; H -0.604 -2.364 -3.769"}, {"species": "[Ni(OH)(H₂O)₅]⁺", "spin": "triplet", "spins_tried": ["triplet"], "ωB97M-V_⟨S²⟩": 2.003, "coordination_number": 6, "shape": "octahedral", "opposite_each_other": ["H₂O and H₂O", "H₂O and H₂O", "H₂O and OH"], "bonds_to_the_centre": [{"donor": "OH", "B3LYP-D4_lengths_Å": [1.971], "ωB97M-V_bond_orders": [0.29]}, {"donor": "H₂O", "B3LYP-D4_lengths_Å": [2.123, 2.123, 2.124, 2.126, 2.126], "ωB97M-V_bond_orders": [0.15, 0.15, 0.15, 0.14, 0.15]}], "ωB97M-V_charges_e": {"Ni": 1.39, "OH": -0.8, "H₂O, on average": 0.08}, "ωB97M-V_spin_on_the_centre": 1.77, "most_positive_proton": {"on": "O", "ωB97M-V_charge_e": 0.432, "B3LYP-D4_bond_length_Å": 0.971}, "ωB97M-V_levels_eV": {"highest filled": -9.616, "lowest empty": 0.473}, "ωB97M-V_dipole_D": 6.05, "ωB97M-V_SMD_solvation_energy_kJ_per_mol": -354.4, "B3LYP-D4_zero_point_energy_kJ_per_mol": 353.0, "symmetry_number": 4, "searched": {"relaxations by the learned potential": 264, "constitutions ranked by DFT": 8, "forms that DFT began to relax": 6}, "other_forms": [{"form": "[Ni(OH)(H₂O)₄]⁺", "spin": "triplet", "shape": "square pyramidal", "donors": {"H₂O": 4, "OH": 1}, "free_energy_above_it_with_no_outer_waters_kJ_per_mol": {"ωB97M-V": 20.7, "PBE0-D3(BJ)": 16.4, "r²SCAN-D4": 23.5, "LC-ωPBE-D3(BJ)": 15.4}}], "B3LYP-D4_harmonic_wavenumbers_cm⁻¹": "39 67 89 96 104 110 115 122 127 139 144 154 167 172 173 246 254 306 314 327 432 443 445 452 458 467 538 550 560 574 578 680 1571 1572 1578 1583 1585 3746 3749 3750 3754 3755 3812 3821 3824 3826 3828 3829", "B3LYP-D4_atoms_Å": "Ni 0.000 0.000 0.000; O -1.500 -0.931 0.877; O 0.534 -1.719 -1.127; O -1.312 0.729 -1.503; O 1.491 -0.564 1.402; O 1.537 1.010 -1.067; O -0.302 1.762 1.151; H -1.180 -1.391 1.666; H 0.798 -1.533 -2.043; H -0.215 -2.333 -1.196; H -1.112 0.388 -2.391; H -2.221 0.440 -1.323; H 1.561 -1.527 1.508; H 1.318 -0.223 2.295; H 1.292 1.896 -1.378; H 2.337 1.140 -0.533; H -0.371 2.575 0.623; H -1.149 1.693 1.621", "its_clusters_with_outer_waters": [{"hydrogen_bonds_given_to_the_outer_waters": 11, "hydrogen_bonds_taken_from_them": 7, "ωB97M-V_charge_on_them_e": 0.13, "B3LYP-D4_bonds_to_the_centre_Å": {"OH": [2.027], "H₂O": [2.128, 2.13, 2.136, 2.139, 2.145]}, "ωB97M-V_chemical_potential_less_that_with_no_outer_waters_kJ_per_mol": -28.0}, {"hydrogen_bonds_given_to_the_outer_waters": 10, "hydrogen_bonds_taken_from_them": 5, "ωB97M-V_charge_on_them_e": 0.21, "B3LYP-D4_bonds_to_the_centre_Å": {"OH": [2.028], "H₂O": [2.088, 2.099, 2.129, 2.151, 2.158]}, "ωB97M-V_chemical_potential_less_that_with_no_outer_waters_kJ_per_mol": -30.5}, {"hydrogen_bonds_given_to_the_outer_waters": 10, "hydrogen_bonds_taken_from_them": 6, "ωB97M-V_charge_on_them_e": 0.17, "B3LYP-D4_bonds_to_the_centre_Å": {"OH": [2.026], "H₂O": [2.103, 2.118, 2.119, 2.13, 2.166]}, "ωB97M-V_chemical_potential_less_that_with_no_outer_waters_kJ_per_mol": -28.7}], "the_first_cluster's_B3LYP-D4_atoms_Å": "Ni 0.000 0.000 0.000; O -1.338 -0.987 1.158; O 0.683 -1.827 -0.890; O -1.452 0.230 -1.554; O 1.565 -0.197 1.429; O 1.329 1.032 -1.305; O -0.562 1.880 0.844; H -1.211 -0.767 2.097; H 0.261 -1.917 -1.777; H 0.329 -2.571 -0.343; H -1.240 -0.369 -2.307; H -2.324 -0.057 -1.193; H 1.536 -1.069 1.900; H 1.431 0.474 2.139; H 1.118 1.994 -1.342; H 2.255 0.955 -0.960; H -0.197 2.608 0.289; H -1.544 2.031 0.835; O 1.283 -2.514 2.825; H 2.019 -3.085 3.090; H 0.703 -3.051 2.230; O 0.671 1.658 3.242; H 0.152 1.956 2.456; H 1.103 2.442 3.610; O 3.740 0.374 -0.204; H 3.143 0.116 0.533; H 3.787 -0.437 -0.757; O 0.302 3.553 -1.151; H -0.599 3.507 -1.564; H 0.612 4.467 -1.225; O -2.185 2.900 -2.007; H -2.677 2.943 -1.162; H -1.901 1.958 -2.027; O -3.545 -0.303 0.097; H -4.250 -0.964 0.161; H -2.737 -0.649 0.631; O 3.292 -1.857 -1.825; H 3.730 -2.721 -1.831; H 2.407 -2.001 -1.416; O -0.475 -3.379 0.980; H -0.949 -2.470 1.088; H -1.157 -4.062 0.909; O -0.403 -1.496 -3.379; H -0.732 -2.088 -4.071; H 0.438 -1.087 -3.714; O -3.226 2.317 0.588; H -3.542 1.385 0.469; H -3.748 2.694 1.312; O 1.959 -0.227 -3.739; H 2.558 -0.870 -3.306; H 1.701 0.352 -2.987; O -0.567 -0.730 4.089; H 0.099 -1.385 3.798; H -0.135 0.135 3.930"}], "notes_on_the_results": {"doubts": ["[Ni(OH)(H₂O)₅]²⁺: Its OH has a spin population of 1.0 in ωB97M-V, and so is largely a radical. The centre's oxidation state is only formal.", "[Ni(OH)(H₂O)₅]²⁺: In a cluster with outer waters: Its OH has a spin population of 1.0 in ωB97M-V, and so is largely a radical. The centre's oxidation state is only formal."]}, "run_times": ["a search by a learned potential (OrbMol-v2, with a cheap continuum), with single points by B3LYP-D4 in C-PCM water in PySCF, 6 runs (3 to 18 atoms): 18 to 311 s each on 8 vCPUs (AMD EPYC, Intel Xeon).", "relaxation of the likeliest forms by B3LYP-D4 in C-PCM water, in PySCF, 5 runs (18 atoms): 519 to 1,195 s each on 8 vCPUs (AMD EPYC).", "a search by a learned potential (OrbMol-v2, with a cheap continuum), with single points and forces by B3LYP-D4 in C-PCM water in PySCF, 3 runs (18 atoms): 175 to 256 s each on 8 vCPUs (AMD EPYC).", "relaxation of the likeliest forms by B3LYP-D4 in C-PCM water, in PySCF (3 atoms): 17 s on 4 vCPUs (AMD EPYC).", "vibrations by B3LYP-D4 in C-PCM water, in PySCF, 2 runs (2 to 3 atoms): 5 to 7 s each on 4 vCPUs (AMD EPYC).", "def2-TZVPD single points in PySCF, in four functionals in SMD water, and in ωB97M-V also in C-PCM and a vacuum, 13 runs (2 to 18 atoms): 5 to 678 s each on 4 vCPUs (AMD EPYC, Intel Xeon).", "vibrations by B3LYP-D4 in C-PCM water, in PySCF, 4 runs (15 to 18 atoms): 224 to 352 s each on 16 vCPUs (AMD EPYC).", "a search of outer waters by a learned potential (OrbMol-v2, with a cheap continuum), 9 runs (54 atoms): 679 to 1,046 s each on 32 vCPUs (AMD EPYC, Intel Xeon).", "relaxation with outer waters by B3LYP-D4 in C-PCM water, in PySCF, 8 runs (54 atoms): 1,058 to 3,371 s each on 16 vCPUs (AMD EPYC, Intel Xeon).", "def2-TZVPD single points in PySCF, in three functionals in SMD water, 8 runs (54 atoms): 1,310 to 2,014 s each on 16 vCPUs (AMD EPYC, Intel Xeon).", "relaxation with outer waters by B3LYP-D4 in C-PCM water, in PySCF (54 atoms): 1,578 s on 32 vCPUs (AMD EPYC).", "def2-TZVPD single points in PySCF, in three functionals in SMD water (54 atoms): 952 s on 32 vCPUs (AMD EPYC).", "vibrations with outer waters by B3LYP-D4 in C-PCM water, in PySCF, 18 runs (54 atoms): 1,621 to 2,385 s each on 32 vCPUs (AMD EPYC, Intel Xeon).", "relaxation by B3LYP-D4 in C-PCM water, in PySCF (2 atoms): 17 s on 4 vCPUs (AMD EPYC)."]}